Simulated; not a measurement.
{"material": "amorphous Hf₀.₈Si₀.₂O₂ on Si", "family": "amorphous insulators on silicon, germanium and other cubic channels", "design": {"channel": "Si", "host": "Hf", "guest": "Si", "share": 0.2, "nitrogen": 0}, "what": "one periodic stack of amorphous Hf₀.₈Si₀.₂O₂ and Si(001), with two interfaces", "formula": "Hf32O96Si96", "method": "A stack is periodic, with two abrupt interfaces on Si(001), and has no native oxide, interlayer, hydrogen or fixed charge. The insulator has just enough extra anions to take the electrons of the faces' cut bonds. The insulator was melted and quenched between the faces by the learned potential PET-MAD, with every mass set to 25 u, under restraints that keep the channel whole, its back bonds free of anions, the anions apart and the film unpolarised. Then r²SCAN relaxed it for up to about eight steps at one k-point, with the channel's inner planes held, and lined up the two sides by the potentials at their atoms. The insulator's edges are medians over 6 cells of the glass alone, which PET-MAD quenched and r²SCAN relaxed. They are from PBE0 with 1/ε∞ of exact exchange, in one snapshot of PET-MAD's zero-point and 300 K vibrations. The channel's edges are HSE06's at r²SCAN's lattice, with the valence edge raised as spin–orbit coupling raises r²SCAN's. The code is our DFT code, but for the channel's lattice and spin–orbit shift and the glass's ε∞, which are VASP's.", "check_against_measurements": {"summary": "This method failed its check, against internal photoemission from one group on 12 channels and photoemission from seven groups on silicon. Between channels, a change in the insulator's conduction edge over the channel's valence edge was 0.68 eV off (root mean square), where 0.5 was allowed and predicting no change gives 0.70. A change of insulator was 0.69 eV off for electrons, against 0.64, and 0.87 for holes, against 0.92. Without silica, both were about twice as far off as predicting no change. Against internal photoemission, the conduction edges of insulators other than silica lay 0.5 eV too low on silicon, on average, and 0.5 eV too high on germanium. Barriers for holes were 0.7 eV too high on average, and Al₂O₃'s and HfO₂'s on silicon 0.9 to 2.3 eV too high. Nine of the alloy channels weren't compared, SiGe among them. The channel's gap, which the barrier for electrons subtracts, is unchecked, as are the density, the permittivity and the bonds.", "properties": {}}, "caveats": ["The potential feels no long-range field, and it sets where the ions near the interface end up, and so the interface's dipole. Melting eight pairs again in r²SCAN moved their mean barriers by up to 0.7 eV, and the standard errors leave that out.", "A stack has a gap if r²SCAN gives it over 0.3 eV at its one k-point. The others are averaged in, and the mean is unsound if they are the majority.", "By our own rule, a cell is partly crystallised if its cations' strongest Bragg peak is over half a perfect crystal's. Glassy ones have 0.15 to 0.4 of it, and some lie between.", "The hybrid's gaps of these glasses can miss those of real films by about 2 eV either way. Silica's is 9.9 eV against a measured 8.9 (Afanas'ev and Stesmans, 2000)."], "against_photoemission": "This very pair wasn't compared. In the check's Hf₀.₇Si₀.₃O₂ on Si, the insulator's conduction edge over the channel's valence edge is 0.37 eV below the median of 2 series of measurements (whose values span 0.5 eV), and the barrier for holes is 1.20 eV above the median of 2 series of measurements (whose values span 0.6 eV). In the check's Hf₀.₉Si₀.₁O₂ on Si, the insulator's conduction edge over the channel's valence edge is 0.25 eV below one group's measured value, and the barrier for holes is 0.63 eV above one group's measured value. This design may miss by another amount.", "this_stack": {"electron_barrier_ev": 2.639, "hole_barrier_ev": 2.843, "r2scan_gap_at_one_k_point_ev": 0.371}, "mean_of_all_stacks": {"electron_barrier_ev": 1.78, "hole_barrier_ev": 3.702, "percent_with_a_gap": 90.0}, "partly_crystallised": false, "strongest_bragg_peak_of_the_cations": 0.216, "mean_atom_of_the_channel_faces": {"bonds_to_insulator_anions": 1.875, "bonds_to_insulator_cations": 0.0, "bonds_along_the_face": 0.125, "share_with_under_four_bonds": 0.0}, "largest_force_left_ev_angstrom": 0.071, "quench_ps": 13.8, "structure_from_learned_potential": {"lattice_angstrom": [[10.88, 0.0, 0.0], [0.0, 10.88, 0.0], [0.0, 0.0, 31.535]], "sites_fractional": [["Si", 0.9947, 0.9746, 0.428], ["Si", 0.272, 0.2665, 0.432], ["Si", 0.0222, 0.5398, 0.4339], ["Si", 0.1876, 0.7046, 0.4291], ["Si", 0.493, 0.0148, 0.4338], ["Si", 0.7188, 0.2075, 0.4356], ["Si", 0.475, 0.4829, 0.4287], ["Si", 0.7829, 0.7736, 0.436], ["Si", 0.1153, 0.3746, 0.3936], ["Si", 0.3706, 0.125, 0.3857], ["Si", 0.1178, 0.8611, 0.382], ["Si", 0.3628, 0.6265, 0.3893], ["Si", 0.6253, 0.3674, 0.391], ["Si", 0.8705, 0.1172, 0.3898], ["Si", 0.6193, 0.8713, 0.3945], ["Si", 0.8738, 0.6275, 0.3881], ["Si", 0.995, 0.2488, 0.3476], ["Si", 0.2469, 0.9959, 0.3445], ["Si", 0.9917, 0.7429, 0.3412], ["Si", 0.2434, 0.4949, 0.3465], ["Si", 0.5001, 0.2501, 0.3447], ["Si", 0.7443, 0.9934, 0.3468], ["Si", 0.4971, 0.7495, 0.3477], ["Si", 0.7478, 0.4962, 0.347], ["Si", 0.125, 0.125, 0.3019], ["Si", 0.375, 0.375, 0.3019], ["Si", 0.125, 0.625, 0.3019], ["Si", 0.375, 0.875, 0.3019], ["Si", 0.625, 0.125, 0.3019], ["Si", 0.875, 0.375, 0.3019], ["Si", 0.625, 0.625, 0.3019], ["Si", 0.875, 0.875, 0.3019], ["Si", 0.0, 0.0, 0.2588], ["Si", 0.25, 0.25, 0.2588], ["Si", 0.0, 0.5, 0.2588], ["Si", 0.25, 0.75, 0.2588], ["Si", 0.5, 0.0, 0.2588], ["Si", 0.75, 0.25, 0.2588], ["Si", 0.5, 0.5, 0.2588], ["Si", 0.75, 0.75, 0.2588], ["Si", 0.125, 0.375, 0.2156], ["Si", 0.375, 0.125, 0.2156], ["Si", 0.125, 0.875, 0.2156], ["Si", 0.375, 0.625, 0.2156], ["Si", 0.625, 0.375, 0.2156], ["Si", 0.875, 0.125, 0.2156], ["Si", 0.625, 0.875, 0.2156], ["Si", 0.875, 0.625, 0.2156], ["Si", 0.0, 0.25, 0.1725], ["Si", 0.25, 0.0, 0.1725], ["Si", 0.0, 0.75, 0.1725], ["Si", 0.25, 0.5, 0.1725], ["Si", 0.5, 0.25, 0.1725], ["Si", 0.75, 0.0, 0.1725], ["Si", 0.5, 0.75, 0.1725], ["Si", 0.75, 0.5, 0.1725], ["Si", 0.125, 0.125, 0.1294], ["Si", 0.375, 0.375, 0.1294], ["Si", 0.125, 0.625, 0.1294], ["Si", 0.375, 0.875, 0.1294], ["Si", 0.625, 0.125, 0.1294], ["Si", 0.875, 0.375, 0.1294], ["Si", 0.625, 0.625, 0.1294], ["Si", 0.875, 0.875, 0.1294], ["Si", 0.9969, 0.0045, 0.0865], ["Si", 0.2591, 0.2463, 0.0855], ["Si", 0.0008, 0.5004, 0.0857], ["Si", 0.2496, 0.7525, 0.085], ["Si", 0.4969, 0.0041, 0.0844], ["Si", 0.7469, 0.2544, 0.0845], ["Si", 0.5015, 0.5014, 0.0854], ["Si", 0.7521, 0.7474, 0.089], ["Si", 0.1406, 0.3827, 0.0458], ["Si", 0.3818, 0.1291, 0.0355], ["Si", 0.1237, 0.8823, 0.0433], ["Si", 0.3838, 0.6346, 0.0425], ["Si", 0.624, 0.3787, 0.0391], ["Si", 0.8766, 0.1341, 0.0423], ["Si", 0.6332, 0.8763, 0.048], ["Si", 0.8725, 0.6278, 0.0437], ["Si", 0.0338, 0.2402, 0.0055], ["Si", 0.2255, 0.0213, 0.9971], ["Si", 0.9682, 0.7833, 0.0045], ["Si", 0.276, 0.496, 0.0001], ["Si", 0.4817, 0.2866, 0.9899], ["Si", 0.7635, 0.9877, 0.0033], ["Si", 0.5332, 0.7428, 0.0015], ["Si", 0.7325, 0.526, 0.9983], ["Hf", 0.9257, 0.1007, 0.6931], ["Hf", 0.3449, 0.23, 0.536], ["O", 0.4391, 0.9418, 0.8925], ["O", 0.7954, 0.9962, 0.5652], ["O", 0.5998, 0.2078, 0.6494], ["O", 0.3699, 0.387, 0.9845], ["Hf", 0.479, 0.359, 0.6548], ["Hf", 0.8714, 0.0641, 0.8216], ["O", 0.6993, 0.0634, 0.7921], ["Hf", 0.6617, 0.5802, 0.9088], ["Hf", 0.458, 0.6133, 0.7092], ["O", 0.9004, 0.1286, 0.7594], ["Hf", 0.7328, 0.2412, 0.7598], ["Hf", 0.7797, 0.3198, 0.6396], ["O", 0.0365, 0.0033, 0.6528], ["O", 0.1577, 0.3441, 0.821], ["O", 0.7674, 0.967, 0.8711], ["O", 0.095, 0.0159, 0.4623], ["O", 0.8986, 0.2994, 0.8943], ["Si", 0.6142, 0.9434, 0.7823], ["O", 0.2937, 0.1424, 0.7871], ["O", 0.4712, 0.431, 0.7194], ["Si", 0.3382, 0.9973, 0.7745], ["Hf", 0.1162, 0.7791, 0.5805], ["Hf", 0.0949, 0.2075, 0.7619], ["O", 0.0847, 0.5609, 0.7375], ["O", 0.6882, 0.8314, 0.8038], ["O", 0.5199, 0.5304, 0.4746], ["Hf", 0.8084, 0.7913, 0.8516], ["O", 0.6047, 0.1125, 0.4469], ["Si", 0.0221, 0.3456, 0.9182], ["Hf", 0.9082, 0.597, 0.6162], ["O", 0.549, 0.6356, 0.7636], ["O", 0.7096, 0.6232, 0.8474], ["O", 0.0753, 0.9308, 0.5451], ["O", 0.207, 0.7741, 0.4731], ["O", 0.2641, 0.9543, 0.9525], ["O", 0.9875, 0.3312, 0.9678], ["O", 0.2015, 0.3174, 0.5608], ["Hf", 0.5699, 0.6236, 0.6091], ["O", 0.1198, 0.062, 0.7248], ["Hf", 0.0749, 0.4202, 0.6928], ["O", 0.7159, 0.4192, 0.769], ["O", 0.3887, 0.223, 0.6923], ["O", 0.1883, 0.1672, 0.6282], ["O", 0.3683, 0.3806, 0.435], ["Hf", 0.5025, 0.3418, 0.8831], ["Hf", 0.8368, 0.5977, 0.524], ["O", 0.2032, 0.9972, 0.8717], ["O", 0.5327, 0.2694, 0.9418], ["O", 0.3016, 0.671, 0.7322], ["O", 0.9463, 0.8934, 0.8167], ["Hf", 0.0531, 0.4773, 0.7998], ["O", 0.7114, 0.4566, 0.5165], ["O", 0.2203, 0.3422, 0.7392], ["O", 0.5104, 0.8228, 0.9593], ["Hf", 0.8425, 0.3009, 0.5358], ["O", 0.7489, 0.6457, 0.5834], ["O", 0.4014, 0.0185, 0.6451], ["O", 0.7738, 0.4942, 0.9496], ["O", 0.4317, 0.5427, 0.6479], ["O", 0.0353, 0.2482, 0.6947], ["O", 0.8425, 0.7105, 0.6666], ["O", 0.2171, 0.8802, 0.6286], ["O", 0.7612, 0.7094, 0.4815], ["Si", 0.1625, 0.6878, 0.7473], ["O", 0.5001, 0.784, 0.598], ["O", 0.6225, 0.6282, 0.9823], ["O", 0.0131, 0.7222, 0.9609], ["O", 0.4832, 0.3847, 0.8131], ["Hf", 0.7097, 0.8358, 0.6851], ["O", 0.9152, 0.4481, 0.6587], ["O", 0.8558, 0.1395, 0.633], ["O", 0.3818, 0.297, 0.6055], ["Hf", 0.0001, 0.8185, 0.6698], ["O", 0.0484, 0.1269, 0.8219], ["O", 0.9682, 0.185, 0.5509], ["O", 0.6862, 0.402, 0.8707], ["O", 0.3957, 0.9692, 0.4686], ["O", 0.3739, 0.2257, 0.8712], ["Hf", 0.6116, 0.5189, 0.803], ["O", 0.9908, 0.6523, 0.5567], ["Hf", 0.5167, 0.0759, 0.6904], ["Hf", 0.1113, 0.6496, 0.918], ["Hf", 0.2228, 0.034, 0.6691], ["Hf", 0.3946, 0.2959, 0.7542], ["O", 0.7855, 0.2435, 0.7], ["Hf", 0.3883, 0.922, 0.5888], ["Si", 0.2284, 0.3011, 0.611], ["O", 0.9012, 0.4695, 0.834], ["O", 0.2251, 0.5717, 0.9599], ["Si", 0.2957, 0.9199, 0.9035], ["O", 0.6476, 0.9717, 0.6508], ["O", 0.2791, 0.8141, 0.5499], ["O", 0.472, 0.9665, 0.7965], ["O", 0.9907, 0.7311, 0.8714], ["O", 0.131, 0.2517, 0.9075], ["O", 0.7995, 0.2434, 0.8246], ["O", 0.4946, 0.5169, 0.8999], ["Hf", 0.961, 0.0309, 0.5853], ["O", 0.0559, 0.483, 0.9027], ["O", 0.2968, 0.0559, 0.5472], ["Si", 0.825, 0.3589, 0.8553], ["O", 0.1363, 0.6768, 0.8002], ["O", 0.0985, 0.7982, 0.7231], ["O", 0.5571, 0.1924, 0.745], ["O", 0.2615, 0.2159, 0.4796], ["O", 0.6834, 0.0247, 0.9614], ["O", 0.3588, 0.9958, 0.7234], ["Si", 0.5595, 0.4565, 0.5182], ["Hf", 0.1178, 0.8407, 0.835], ["O", 0.5875, 0.703, 0.6757], ["O", 0.9527, 0.5173, 0.4794], ["O", 0.6459, 0.4448, 0.6395], ["O", 0.8862, 0.8805, 0.4448], ["O", 0.5156, 0.5346, 0.5585], ["O", 0.6081, 0.9308, 0.7302], ["O", 0.4969, 0.322, 0.5182], ["O", 0.1232, 0.1292, 0.9877], ["O", 0.7899, 0.2461, 0.4776], ["O", 0.8686, 0.8871, 0.989], ["O", 0.0725, 0.6635, 0.6378], ["O", 0.7189, 0.2546, 0.5787], ["O", 0.9825, 0.3642, 0.7597], ["O", 0.7052, 0.7653, 0.9084], ["Hf", 0.2256, 0.9413, 0.5015], ["O", 0.2322, 0.7825, 0.8905], ["Hf", 0.2045, 0.1888, 0.8559], ["O", 0.8661, 0.9215, 0.7037], ["Hf", 0.6094, 0.922, 0.917], ["O", 0.8848, 0.4426, 0.5754], ["O", 0.9551, 0.8437, 0.6069], ["Hf", 0.6675, 0.0791, 0.5965], ["O", 0.5199, 0.0396, 0.5669], ["O", 0.1874, 0.4075, 0.6438], ["O", 0.2385, 0.9021, 0.7927]]}, "structure_after_r2scan": {"lattice_angstrom": [[10.88, 0.0, 0.0], [0.0, 10.88, 0.0], [0.0, 0.0, 31.535]], "sites_fractional": [["Si", 0.9959, 0.9751, 0.4275], ["Si", 0.2803, 0.2606, 0.4349], ["Si", 0.0229, 0.536, 0.4349], ["Si", 0.1855, 0.7013, 0.43], ["Si", 0.4949, 0.0116, 0.434], ["Si", 0.7182, 0.2062, 0.4357], ["Si", 0.4767, 0.4809, 0.4293], ["Si", 0.7846, 0.7744, 0.4351], ["Si", 0.1189, 0.3709, 0.3955], ["Si", 0.3722, 0.1227, 0.3857], ["Si", 0.1221, 0.8596, 0.3818], ["Si", 0.3627, 0.6271, 0.3899], ["Si", 0.6261, 0.3663, 0.3903], ["Si", 0.871, 0.1181, 0.389], ["Si", 0.6211, 0.8702, 0.394], ["Si", 0.8754, 0.6239, 0.3887], ["Si", 0.9974, 0.2497, 0.3481], ["Si", 0.2475, 0.9963, 0.3446], ["Si", 0.9917, 0.7431, 0.3422], ["Si", 0.2439, 0.4938, 0.3475], ["Si", 0.4997, 0.249, 0.3451], ["Si", 0.7444, 0.9934, 0.347], ["Si", 0.4971, 0.7487, 0.3479], ["Si", 0.748, 0.4964, 0.3471], ["Si", 0.125, 0.125, 0.3019], ["Si", 0.375, 0.375, 0.3019], ["Si", 0.125, 0.625, 0.3019], ["Si", 0.375, 0.875, 0.3019], ["Si", 0.625, 0.125, 0.3019], ["Si", 0.875, 0.375, 0.3019], ["Si", 0.625, 0.625, 0.3019], ["Si", 0.875, 0.875, 0.3019], ["Si", 0.0, 0.0, 0.2588], ["Si", 0.25, 0.25, 0.2588], ["Si", 0.0, 0.5, 0.2588], ["Si", 0.25, 0.75, 0.2588], ["Si", 0.5, 0.0, 0.2588], ["Si", 0.75, 0.25, 0.2588], ["Si", 0.5, 0.5, 0.2588], ["Si", 0.75, 0.75, 0.2588], ["Si", 0.125, 0.375, 0.2156], ["Si", 0.375, 0.125, 0.2156], ["Si", 0.125, 0.875, 0.2156], ["Si", 0.375, 0.625, 0.2156], ["Si", 0.625, 0.375, 0.2156], ["Si", 0.875, 0.125, 0.2156], ["Si", 0.625, 0.875, 0.2156], ["Si", 0.875, 0.625, 0.2156], ["Si", 0.0, 0.25, 0.1725], ["Si", 0.25, 0.0, 0.1725], ["Si", 0.0, 0.75, 0.1725], ["Si", 0.25, 0.5, 0.1725], ["Si", 0.5, 0.25, 0.1725], ["Si", 0.75, 0.0, 0.1725], ["Si", 0.5, 0.75, 0.1725], ["Si", 0.75, 0.5, 0.1725], ["Si", 0.125, 0.125, 0.1294], ["Si", 0.375, 0.375, 0.1294], ["Si", 0.125, 0.625, 0.1294], ["Si", 0.375, 0.875, 0.1294], ["Si", 0.625, 0.125, 0.1294], ["Si", 0.875, 0.375, 0.1294], ["Si", 0.625, 0.625, 0.1294], ["Si", 0.875, 0.875, 0.1294], ["Si", 0.9978, 0.0033, 0.0869], ["Si", 0.2587, 0.2476, 0.0851], ["Si", 0.0016, 0.4996, 0.0857], ["Si", 0.2504, 0.7518, 0.0854], ["Si", 0.4969, 0.0042, 0.0845], ["Si", 0.747, 0.254, 0.0849], ["Si", 0.502, 0.5017, 0.0851], ["Si", 0.7525, 0.7469, 0.0888], ["Si", 0.1397, 0.3834, 0.0446], ["Si", 0.3831, 0.1302, 0.035], ["Si", 0.1258, 0.882, 0.0438], ["Si", 0.3834, 0.6352, 0.042], ["Si", 0.6259, 0.3788, 0.0388], ["Si", 0.8761, 0.1322, 0.0431], ["Si", 0.6325, 0.8762, 0.048], ["Si", 0.8748, 0.6275, 0.0435], ["Si", 0.0321, 0.237, 0.0063], ["Si", 0.2256, 0.0221, 0.9981], ["Si", 0.9711, 0.7842, 0.0053], ["Si", 0.2776, 0.4965, 0.9994], ["Si", 0.4839, 0.2882, 0.9899], ["Si", 0.765, 0.9858, 0.004], ["Si", 0.5344, 0.7426, 0.0015], ["Si", 0.734, 0.527, 0.9983], ["Hf", 0.9334, 0.1042, 0.6911], ["Hf", 0.3715, 0.2124, 0.5393], ["O", 0.4404, 0.947, 0.8934], ["O", 0.7906, 0.991, 0.565], ["O", 0.608, 0.209, 0.6477], ["O", 0.3718, 0.3877, 0.9841], ["Hf", 0.4907, 0.3625, 0.6546], ["Hf", 0.879, 0.0686, 0.8205], ["O", 0.7109, 0.0652, 0.7895], ["Hf", 0.667, 0.583, 0.9081], ["Hf", 0.4661, 0.6176, 0.7076], ["O", 0.9108, 0.1314, 0.7579], ["Hf", 0.7439, 0.2455, 0.7573], ["Hf", 0.7915, 0.3241, 0.6355], ["O", 0.0445, 0.0032, 0.6512], ["O", 0.1661, 0.3516, 0.8214], ["O", 0.7723, 0.9709, 0.8702], ["O", 0.0953, 0.0182, 0.4616], ["O", 0.9033, 0.2965, 0.8923], ["Si", 0.623, 0.9467, 0.7813], ["O", 0.3024, 0.1461, 0.7865], ["O", 0.4772, 0.4357, 0.718], ["Si", 0.3471, 0.0013, 0.7746], ["Hf", 0.12, 0.7732, 0.5793], ["Hf", 0.1051, 0.2077, 0.7605], ["O", 0.0962, 0.5637, 0.7359], ["O", 0.6958, 0.834, 0.8028], ["O", 0.528, 0.5294, 0.4742], ["Hf", 0.8136, 0.7959, 0.8513], ["O", 0.605, 0.1112, 0.4472], ["Si", 0.0201, 0.346, 0.9195], ["Hf", 0.9119, 0.5954, 0.6174], ["O", 0.5616, 0.6389, 0.7609], ["O", 0.7166, 0.6264, 0.8464], ["O", 0.0744, 0.9227, 0.5435], ["O", 0.1982, 0.7697, 0.4744], ["O", 0.2652, 0.9561, 0.9533], ["O", 0.9789, 0.3212, 0.968], ["O", 0.2197, 0.3031, 0.5593], ["Hf", 0.5743, 0.6296, 0.6073], ["O", 0.1292, 0.0618, 0.7241], ["Hf", 0.0845, 0.4207, 0.6917], ["O", 0.7245, 0.423, 0.7674], ["O", 0.3989, 0.2256, 0.6917], ["O", 0.2046, 0.1655, 0.6291], ["O", 0.3709, 0.3792, 0.4367], ["Hf", 0.5102, 0.3447, 0.8824], ["Hf", 0.837, 0.604, 0.5236], ["O", 0.2056, 0.0032, 0.8724], ["O", 0.5358, 0.2722, 0.9415], ["O", 0.3119, 0.6759, 0.7323], ["O", 0.9535, 0.8978, 0.8166], ["Hf", 0.0616, 0.4806, 0.7981], ["O", 0.7195, 0.4591, 0.5172], ["O", 0.2301, 0.3442, 0.7386], ["O", 0.5136, 0.8214, 0.9587], ["Hf", 0.8521, 0.3018, 0.5344], ["O", 0.7541, 0.6437, 0.5828], ["O", 0.4091, 0.013, 0.6452], ["O", 0.7762, 0.4966, 0.9496], ["O", 0.4398, 0.5456, 0.6463], ["O", 0.0469, 0.2479, 0.6935], ["O", 0.8475, 0.7117, 0.6667], ["O", 0.2254, 0.8763, 0.627], ["O", 0.7625, 0.714, 0.4814], ["Si", 0.1714, 0.6913, 0.7462], ["O", 0.5123, 0.7929, 0.5929], ["O", 0.6235, 0.6278, 0.9828], ["O", 0.0213, 0.728, 0.9614], ["O", 0.4917, 0.3896, 0.8116], ["Hf", 0.7152, 0.8397, 0.6841], ["O", 0.9226, 0.4512, 0.6609], ["O", 0.8626, 0.1393, 0.6304], ["O", 0.3948, 0.2979, 0.6056], ["Hf", 0.0048, 0.8198, 0.6691], ["O", 0.0557, 0.1332, 0.8212], ["O", 0.9704, 0.1773, 0.5478], ["O", 0.6941, 0.4047, 0.8697], ["O", 0.4001, 0.9614, 0.4688], ["O", 0.3784, 0.2326, 0.8703], ["Hf", 0.6206, 0.5229, 0.8014], ["O", 0.9927, 0.6438, 0.5574], ["Hf", 0.5239, 0.0785, 0.6893], ["Hf", 0.1137, 0.6519, 0.9181], ["Hf", 0.2305, 0.0306, 0.6692], ["Hf", 0.4047, 0.2991, 0.7536], ["O", 0.7964, 0.2459, 0.6974], ["Hf", 0.3858, 0.9215, 0.588], ["Si", 0.241, 0.2982, 0.6099], ["O", 0.9106, 0.4713, 0.8329], ["O", 0.2307, 0.5725, 0.9587], ["Si", 0.2969, 0.9241, 0.9041], ["O", 0.6543, 0.9743, 0.6494], ["O", 0.2818, 0.8082, 0.5493], ["O", 0.482, 0.9724, 0.7964], ["O", 0.997, 0.734, 0.8709], ["O", 0.1363, 0.2605, 0.9084], ["O", 0.8061, 0.2476, 0.8224], ["O", 0.5005, 0.5192, 0.8988], ["Hf", 0.9584, 0.0253, 0.5832], ["O", 0.0466, 0.4872, 0.9074], ["O", 0.2919, 0.0445, 0.5479], ["Si", 0.8323, 0.3612, 0.8538], ["O", 0.1427, 0.6821, 0.7987], ["O", 0.1084, 0.8018, 0.7214], ["O", 0.5678, 0.197, 0.7436], ["O", 0.2844, 0.2005, 0.4812], ["O", 0.6864, 0.0238, 0.9618], ["O", 0.3676, 0.9983, 0.7235], ["Si", 0.5672, 0.4558, 0.518], ["Hf", 0.1245, 0.8444, 0.8348], ["O", 0.5919, 0.7088, 0.6726], ["O", 0.9547, 0.5133, 0.4809], ["O", 0.6559, 0.4472, 0.6384], ["O", 0.8888, 0.8802, 0.4436], ["O", 0.5208, 0.5349, 0.5577], ["O", 0.6147, 0.9324, 0.7293], ["O", 0.5099, 0.3197, 0.5175], ["O", 0.1215, 0.1274, 0.9877], ["O", 0.7911, 0.2469, 0.477], ["O", 0.8699, 0.8858, 0.9895], ["O", 0.0766, 0.663, 0.6377], ["O", 0.7254, 0.2524, 0.5756], ["O", 0.9932, 0.3665, 0.7581], ["O", 0.7078, 0.7681, 0.9075], ["Hf", 0.2247, 0.9396, 0.5007], ["O", 0.2362, 0.7866, 0.8906], ["Hf", 0.2078, 0.1964, 0.8568], ["O", 0.8724, 0.9253, 0.702], ["Hf", 0.6112, 0.9235, 0.9171], ["O", 0.8862, 0.4284, 0.582], ["O", 0.9588, 0.8407, 0.6062], ["Hf", 0.6663, 0.0839, 0.5951], ["O", 0.5079, 0.0713, 0.5662], ["O", 0.1941, 0.4053, 0.6415], ["O", 0.2478, 0.9062, 0.7933]]}, "definitions": "The barrier for holes is the channel's valence edge less the insulator's, and that for electrons is the insulator's conduction edge less the channel's. By our own rule, the glass's valence edge passes over one filled level for every 20 anions, which in oxides usually puts it 0.2 to 0.7 eV under the highest, and with nitrogen can put it further. Its conduction edge passes over up to as many empty levels that are spread over fewer than ten atoms.", "run_times": ["r²SCAN and HSE06 on the channel's crystal in our DFT code (8 atoms): 26 s on 16 vCPUs (Intel Xeon).", "melt, quench and vibrations of the glass with PET-MAD, 6 runs (105 atoms): 2,193 to 2,435 s each on 4 vCPUs (AMD EPYC).", "r²SCAN relaxation of the glass in our DFT code, 6 runs (105 atoms): 224 to 977 s each on 16 vCPUs (AMD EPYC, Intel Xeon).", "levels of the glass in our DFT code, once with HSE06 and twice with dielectric-dependent PBE0, 6 runs (105 atoms): 405 to 776 s each on 16 vCPUs (AMD EPYC, Intel Xeon).", "melt and quench of the insulator on the channel with PET-MAD, 10 runs (224 atoms): 800 to 1,470 s each on 16 vCPUs (AMD EPYC, Intel Xeon).", "r²SCAN relaxation of the stack in our DFT code, 10 runs (224 atoms): 174 to 347 s each on 16 vCPUs (AMD EPYC, Intel Xeon)."]}